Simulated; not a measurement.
{"compound": "In2(C7H17N2O)2(Me)4", "formula": "C18H46In2N4O2", "g_per_mol": 580.2, "ligands_with_charges_guessed_from_their_bond_lengths": {"C7H17N2O": "CN(C)CC([O-])CN(C)C, bound by 1 O to 2 metal atoms", "Me": "[CH3-], bound by 1 C"}, "crystal": "The start is a measured structure (at 150 K, Basharat et al., 2007, doi:10.1021/ic701372b; COD 4339029). Some of its sites were disordered, and only one of each was kept. As it's used here, it's in P-1 and is made of molecules, with 1 C18H46In2N4O2 in a primitive cell.", "method": "Plane-wave PAW DFT in VASP 6.6.1, at 520 eV, without spin–orbit coupling. rev-vdW-DF2 relaxed the crystal, with its cell and in its starting symmetry unless a mode at Γ proved clearly unstable, and the free molecule. r²SCAN-D4, r²SCAN+rVV10 and, in all but the dearest crystals, PBE0-D4 are single points on those structures. The compound is taken to stay this crystal and to evaporate whole: melting, other crystal forms, the loss of a ligand and decomposition weren't calculated, so a value doesn't show that it can be sublimed. Each molecule is in a cube that keeps it over 9 Å from its images, with a dipole correction. The crystal's k-mesh is 2×2×2 for its energies, in a primitive cell of 8.2×8.3×10.0 Å. PBE0's exact exchange is cut off at 7 Å in both phases. No other size of molecule was tried in the vapour. Every method shares rev-vdW-DF2's harmonic vibrations. The crystal has no thermal expansion or disorder, which overstates the entropy of sublimation and the pressure. The gas is ideal, with one conformer and any mirror image. Above its melting point the real pressure is the liquid's, which is lower. The vibrations come from finite differences, of 0.007 Å in the gas and 0.015 Å in the crystal, in a cell of 216 atoms at one k-point, with Phonopy and no dipole–dipole correction. Imaginary modes count as real, and none as under 8 cm⁻¹. By our own approximation, each group that can turn has a weak further spring, so that its entropy tends to a free rotor's and doesn't grow without limit.", "known_errors": ["In a check against measurements, rev-vdW-DF2 met our marks for enthalpies and temperatures, but missed our mark for changes between like compounds. They're mostly halides, carbonyls, cyclopentadienyls and β-diketonates, with no amide or alkoxide. Some vibrations, single points and gases' shapes were redone after its first scores.", "On 69 measured crystals the enthalpy's mean error was 13% in rev-vdW-DF2, 13% in r²SCAN-D4, 19% in r²SCAN+rVV10 and 11% in PBE0-D4, with biases of +8%, +3%, +17% and +3%. Part of that is the measurements', as two of one compound differ by 13% on average, in the 39 that have several. In rev-vdW-DF2 the change between 92 like pairs was off by 14 kJ/mol (81% of its mean size), with the right sign in 40 of the 53 changes of 10 kJ/mol or more.", "On 29, the kelvins at which a measured pressure is reached were off by 8%, 12%, 8% and 12%, in that order of methods, and the pressures by a mean 1.0, 1.6, 1.0 and 1.7 powers of ten. For the 16 metal-organics, hypothetical packings included, log10 of the calculated pressure over the measured one averaged +1.2, +1.9, +0.1 and +2.4, and 9 M(acac)3's entropies of sublimation were 12 to 20% too high, which r²SCAN+rVV10's high enthalpies offset.", "Hypothetical packings were off by 24% in 25 enthalpies and 15% in 6 temperatures, in rev-vdW-DF2. The worst temperature, ZrBr4's, was off by -44%.", "A second DFT program, our DFT code, repeated 44 early crystals' static energies on the same structures. It differed by a mean 1.5% in r²SCAN+rVV10, but was always lower in rev-vdW-DF2: by 4 to 7% for compounds with carbon, and by up to 18% for halides.", "In small crystals, 680 eV (six tested) or finer grids (five) moved the static energies by 0.6% at most. Another 3 Å on the least vacuum and the mesh's least repeat (eleven) moved them by up to 0.3%, or 2% in SbI3. A larger cell for the vibrations moved six crystals' entropies by up to 1.6%, and their lowest optical modes by up to 7%, but in 39 whose first cell had forces of over 0.04 eV/Å it moved the entropy by up to 6%, and in 17 of those a low mode by 10 to 58%. ", "For a random 30 early molecules of over 35 atoms, a longer search of the gas's shapes, from another seed, gained at most 0.6 kJ/mol (0.3% of the static energy). "], "spin": {"net_unpaired_electrons": "0", "about": "No other spin of the crystal's own molecule was calculated. The monomer's spin was chosen separately."}, "sublimation": [{"change": "In2(C7H17N2O)2(Me)4, crystal → In2(C7H17N2O)2(Me)4, gas", "static_energy_kJ_per_mol": {"rev-vdW-DF2": 140.6, "r²SCAN-D4": 128.1, "r²SCAN+rVV10": 150.0, "PBE0-D4": 117.1, "range": "32.9 kJ/mol, 25% of their mean size"}, "enthalpy_at_298_K_kJ_per_mol": {"rev-vdW-DF2": 138.5, "r²SCAN-D4": 126.1, "r²SCAN+rVV10": 148.0, "PBE0-D4": 115.0, "range": "33.0 kJ/mol, 25% of their mean size"}, "entropy_at_298_K_and_1_bar_J_per_mol_K": 234, "zero_point_change_kJ_per_mol": -0.4}, {"change": "1/2 In2(C7H17N2O)2(Me)4, crystal → InC9H23N2O (the monomer), gas", "static_energy_kJ_per_mol": {"rev-vdW-DF2": 151.1, "r²SCAN-D4": 153.0, "r²SCAN+rVV10": 167.2, "PBE0-D4": 143.9, "range": "23.3 kJ/mol, 15% of their mean size"}, "enthalpy_at_298_K_kJ_per_mol": {"rev-vdW-DF2": 146.5, "r²SCAN-D4": 148.3, "r²SCAN+rVV10": 162.6, "PBE0-D4": 139.3, "range": "23.3 kJ/mol, 16% of their mean size"}, "entropy_at_298_K_and_1_bar_J_per_mol_K": 241, "zero_point_change_kJ_per_mol": -3.5}], "vapour_pressure_over_the_crystal": {"°C": [25, 150, 200, 250], "log10_Pa": {"r²SCAN-D4": [-4.9, 1.6, 3.2, 4.5], "r²SCAN+rVV10": [-8.7, -1.1, 0.8, 2.4], "PBE0-D4": [-2.9, 3.0, 4.4, 5.6]}, "K_at_which_it_is_133_Pa_(1_Torr)": {"rev-vdW-DF2": 478, "r²SCAN-D4": 438, "r²SCAN+rVV10": 515, "PBE0-D4": 399, "range": "116 K, 25% of their mean size"}, "share_of_the_molecules_there": {"In2(C7H17N2O)2(Me)4": {"rev-vdW-DF2": 0.78, "r²SCAN-D4": 1.0, "r²SCAN+rVV10": 0.93, "PBE0-D4": 1.0}, "InC9H23N2O (the monomer)": {"rev-vdW-DF2": 0.22, "r²SCAN-D4": 0.0048, "r²SCAN+rVV10": 0.066, "PBE0-D4": 0.0015}}}, "parts_of_the_first_static_energy_kJ_per_mol": {"parting_the_rigid_molecules_in_rev-vdW-DF2": 147.0, "their_relaxing_in_the_gas_in_rev-vdW-DF2": -6.5, "the_D4_term_of_r²SCAN-D4": 90.0, "the_D4_term_of_PBE0-D4": 138.9}, "in_rev-vdW-DF2": {"mean_bonds_Å": {"measured": {"In–O": 2.192, "In–C": 2.147}, "relaxed_crystal": {"In–O": 2.231, "In–C": 2.172}, "gas": {"In–O": 2.234, "In–C": 2.173}}, "crystal": {"density_g_per_cm3": 1.536, "short_contacts_between_molecules_Å": {"H···H": 2.16, "C···H": 2.84, "C···C": 3.65, "In···C": 3.96}, "lowest_optical_modes_at_Γ_cm-1": "23 31 42 46 50 65 70 75 82 84 85 93", "space_group": "P-1", "hall_symbol": "-P 1", "cell_Å_and_degrees": [8.197, 8.324, 10.022, 67.219, 87.041, 84.439], "fractional_sites": "In 0.4379 0.0671 0.3153; O 0.3843 0.1108 0.5197; N 0.1770 0.3278 0.2811; N 0.3328 0.1502 0.7978; C 0.0190 0.2530 0.3010; C 0.1789 0.4788 0.1438; C 0.1878 0.0637 0.8708; C 0.4064 0.2228 0.8896; C 0.2132 0.3774 0.4011; C 0.2933 0.2886 0.6564; C 0.2529 0.2195 0.5417; C 0.5811 0.2844 0.1923; C 0.2593 0.8887 0.3181; H 0.9979 0.2187 0.2080; H 0.0181 0.1334 0.3996; H 0.9157 0.3464 0.3086; H 0.2979 0.5346 0.1269; H 0.0810 0.5831 0.1403; H 0.1597 0.4383 0.0537; H 0.0957 0.1556 0.8968; H 0.2238 0.9547 0.9726; H 0.1285 0.0112 0.8023; H 0.4330 0.1196 0.9967; H 0.3239 0.3283 0.9059; H 0.5219 0.2780 0.8403; H 0.3223 0.4529 0.3690; H 0.1101 0.4645 0.4201; H 0.4018 0.3643 0.6174; H 0.1896 0.3806 0.6671; H 0.1409 0.1469 0.5785; H 0.7050 0.2374 0.1695; H 0.5907 0.3610 0.2595; H 0.5233 0.3693 0.0895; H 0.1720 0.8766 0.4080; H 0.3225 0.7589 0.3389; H 0.1907 0.9319 0.2169"}, "gas": {"In2(C7H17N2O)2(Me)4": {"search": "The learned potential OrbMol-v2 relaxed 40 shaken starts, with any groups turned, and no other isomer tried. DFT relaxed the shape that it has in the crystal's start, and the potential's lowest. They ended within 0.3 kJ/mol.", "ligand_atoms_at_bonding_distance": "In has 2 C and 2 O (×2)", "dipole_D": 0.0, "symmetry_within_0.3_Å": {"symmetry_number": 2}, "lowest_modes_cm-1": "11 12 56 60 69 70 73 79 84 86 91 93", "structure_Å": "In 1.165 0.045 -1.378; In -1.165 -0.045 1.378; O -0.063 1.314 -0.010; O 0.063 -1.314 0.010; N 1.388 2.841 -1.997; N -1.829 2.716 1.807; N -1.388 -2.841 1.997; N 1.829 -2.716 -1.807; C 0.494 3.257 -3.075; C 2.761 3.225 -2.315; C -3.053 3.119 1.120; C -1.925 3.043 3.227; C -0.494 -3.257 3.075; C -2.761 -3.225 2.315; C 3.053 -3.119 -1.120; C 1.925 -3.043 -3.227; C 0.971 3.383 -0.701; C -0.639 3.320 1.202; C -0.971 -3.383 0.701; C 0.639 -3.320 -1.202; C -0.282 2.690 -0.150; C 0.282 -2.690 0.150; C 3.130 0.237 -0.469; C -0.052 -0.117 -3.171; C -3.130 -0.237 0.469; C 0.052 0.117 3.171; H 0.810 2.788 -4.017; H -0.536 2.938 -2.868; H 0.500 4.362 -3.208; H 3.439 2.886 -1.521; H 2.871 4.327 -2.429; H 3.067 2.751 -3.260; H -3.219 4.218 1.191; H -3.914 2.605 1.570; H -3.011 2.842 0.059; H -2.790 2.524 3.667; H -2.055 4.136 3.397; H -1.018 2.713 3.751; H -0.810 -2.788 4.017; H 0.536 -2.938 2.868; H -0.500 -4.362 3.208; H -3.439 -2.886 1.521; H -2.871 -4.327 2.429; H -3.067 -2.751 3.260; H 3.219 -4.218 -1.191; H 3.914 -2.605 -1.570; H 3.011 -2.842 -0.059; H 2.790 -2.524 -3.667; H 2.055 -4.136 -3.397; H 1.018 -2.713 -3.751; H 1.792 3.209 0.015; H 0.802 4.484 -0.767; H 0.210 3.148 1.886; H -0.767 4.423 1.089; H -1.792 -3.209 -0.015; H -0.802 -4.484 0.767; H -0.210 -3.148 -1.886; H 0.767 -4.423 -1.089; H -1.124 2.885 -0.856; H 1.124 -2.885 0.856; H 3.237 -0.545 0.296; H 3.197 1.213 0.032; H 3.956 0.145 -1.188; H -0.849 0.638 -3.120; H -0.526 -1.109 -3.192; H 0.516 0.028 -4.101; H -3.237 0.545 -0.296; H -3.197 -1.213 -0.032; H -3.956 -0.145 1.188; H 0.849 -0.638 3.120; H 0.526 1.109 3.192; H -0.516 -0.028 4.101"}, "InC9H23N2O (the monomer)": {"search": "The learned potential OrbMol-v2 relaxed 48 shaken starts, with its groups turned and its ligands swung about the metal. DFT relaxed the shape that it has in the crystal's start, and the potential's lowest. The second ended lower, by 6.6 kJ/mol. The potential then pulled loose donor atoms onto the metal, and searched again if that helped. DFT relaxed the result, which lowered it by 3.4 kJ/mol.", "net_unpaired_electrons": 0, "ligand_atoms_at_bonding_distance": "In has 2 C and 1 N and 1 O", "dipole_D": 3.94, "symmetry_within_0.3_Å": {"symmetry_number": 1, "is_chiral": true}, "lowest_modes_cm-1": "5i 53 60 63 77 84 97 103 114 142 155 168", "structure_Å": "In -0.830 1.075 -0.051; O -0.819 -0.952 0.486; N 1.689 -2.129 1.751; N 0.604 0.134 -1.713; C 0.968 -1.608 2.910; C 2.759 -3.020 2.174; C -0.196 -0.350 -2.851; C 1.662 1.044 -2.176; C 0.575 2.162 1.204; C -2.666 1.574 -1.098; C 0.795 -2.767 0.784; C 1.174 -0.987 -0.931; C 0.092 -1.784 -0.174; H 0.150 -0.963 2.569; H 0.532 -2.430 3.527; H 1.658 -1.031 3.545; H 3.345 -3.352 1.303; H 2.382 -3.925 2.707; H 3.435 -2.485 2.860; H -0.625 0.506 -3.390; H -1.015 -0.983 -2.487; H 0.431 -0.938 -3.550; H 1.213 1.893 -2.712; H 2.364 0.527 -2.859; H 2.223 1.423 -1.311; H 0.098 2.430 2.157; H 0.921 3.086 0.719; H 1.436 1.512 1.416; H -3.149 0.646 -1.432; H -2.455 2.210 -1.970; H -3.354 2.116 -0.435; H 1.395 -3.463 0.171; H 0.011 -3.373 1.291; H 1.865 -0.563 -0.184; H 1.754 -1.656 -1.602; H -0.442 -2.435 -0.911"}}}, "doubts": ["Some of these results are doubtful; see the notes after them."], "notes_on_the_results": {"doubts": ["Free In2(C7H17N2O)2(Me)4 has 2 modes under 15 cm⁻¹ in size. Unless it's only a group's turning, such a mode swings too far in the harmonic model, and each may overstate the pressure two to four times."]}, "run_times": ["r²SCAN single point on a molecule, to choose its spin, in VASP (72 atoms): 81 s on 32 vCPUs (AMD EPYC).", "rev-vdW-DF2 relaxation of a crystal and its cell in VASP (72 atoms): 666 s on 16 vCPUs (AMD EPYC).", "rev-vdW-DF2 force constants of a crystal by finite differences in VASP, 4 runs (216 atoms): 2,656 to 3,181 s each on 32 vCPUs (AMD EPYC, Intel Xeon).", "phonons and free energies from the force constants, in Phonopy (72 atoms): 3 s on 4 vCPUs (AMD EPYC).", "single points on a crystal, up to r²SCAN+rVV10, in VASP (72 atoms): 278 s on 16 vCPUs (AMD EPYC).", "single points on a crystal, up to PBE0, in VASP (72 atoms): 1,116 s on 16 vCPUs (Intel Xeon).", "rev-vdW-DF2 single point on a molecule in its crystal's shape, in VASP (72 atoms): 143 s on 32 vCPUs (AMD EPYC).", "a search of a molecule's shapes, with the learned potential OrbMol-v2, 4 runs (36 to 72 atoms): 161 to 226 s each on 8 vCPUs (Intel Xeon).", "rev-vdW-DF2 relaxation of a molecule in VASP, 2 runs (72 atoms): 664 to 724 s each on 32 vCPUs (AMD EPYC).", "rev-vdW-DF2 force constants of a molecule by finite differences in VASP, 5 runs (72 atoms): 1,387 to 2,351 s each on 32 vCPUs (AMD EPYC, Intel Xeon).", "single points on a molecule, up to r²SCAN+rVV10, in VASP (72 atoms): 513 s on 32 vCPUs (AMD EPYC).", "single points on a molecule, up to PBE0, in VASP (72 atoms): 1,226 s on 32 vCPUs (AMD EPYC).", "r²SCAN single point on a molecule, to choose its spin, in VASP (36 atoms): 63 s on 16 vCPUs (AMD EPYC).", "rev-vdW-DF2 relaxation of a molecule in VASP, 3 runs (36 atoms): 359 to 865 s each on 16 vCPUs (AMD EPYC).", "rev-vdW-DF2 force constants of a molecule by finite differences in VASP, 5 runs (36 atoms): 1,433 to 2,570 s each on 16 vCPUs (AMD EPYC, Intel Xeon).", "single points on a molecule, up to r²SCAN+rVV10, in VASP (36 atoms): 492 s on 16 vCPUs (AMD EPYC).", "single points on a molecule, up to PBE0, in VASP (36 atoms): 352 s on 16 vCPUs (AMD EPYC)."]}